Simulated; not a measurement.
{"step": "CH3CH* → CH2CH* + H*", "face": "Mo₃Si(110)", "about": "Part of a network of reactions for the thermal atomic layer deposition of Mo3Si on itself. The slab was cut from the crystal at rev-vdW-DF2's lattice (a = 4.891 Å), and is 6.7 Å thick, with its lowest 44% of atoms held and Si outermost. In rev-vdW-DF2 it had the lowest surface energy of 15 endings of 5 low-index faces that aren't polar, each in its smallest cell, at chemical potentials midway between those of the film's equilibria with its two neighbouring solids. In rev-vdW-DF2's tests of this slab with Cl, CO and an adatom, a finer k-mesh than the energies' moved an energy of adsorption by up to 0.008 eV (0.5%), a wider cell (where the site was the same) by 0.005 eV (0.3%), and more held layers by 0.05 eV (3.1%), where the percentages are of those energies' mean size.", "method": "Plane-wave PAW DFT in our DFT code. rev-vdW-DF2 made the structures and vibrations, from starts that learned potentials proposed, and r²SCAN+rVV10, optB88-vdW and RPBE are single points on those structures. optB88-vdW is close kin to rev-vdW-DF2, so their agreement shows little, and RPBE has no dispersion, so it binds large fragments too weakly. A star marks what is adsorbed. Each fragment is alone in its cell on a clean face, where a film that grows is crowded and rough. Energies are electronic, with no zero-point energy unless they say so. The slab is Mo48Si24, with its lowest 32 atoms held, in a cell of 1.35 nm² by 22.5 Å, with a dipole correction. Its k-mesh is 2×2 shifted for structures and 3×3 shifted for energies, which are extrapolated from a Gaussian smearing of 0.2 eV. Each energy had a search for lower electronic states. rev-vdW-DF2's also tested for a magnet, and the other methods have spin only where it found one. Wavenumbers are with the slab held still, so by the reduced mass the stretch of a bond to one of its atoms is too low, by up to about half where that atom is much the lighter. Reactants and products are each at their lowest found, and apart, from runs that aren't among those timed here. Atoms count as bonded within 1.22 times the sum of their covalent radii plus 0.1 Å, and hollows of different stacking aren't told apart.", "search": "The learned potential PET-MAD began 18 scans and 40 guesses with the bonds half made, and refined the lowest, which it also tried at 24 other places. Another learned potential climbed from 32 copies of the lowest tops. DFT tried 4 of the lowest paths, and a lower one may exist. Moves between sites and conformers are taken to be faster than the step. One calculator jumped between all these structures, which is the likely cause of any warning on its trajectory's energy.", "known_errors": ["Against 15 barriers of small molecules on Ru, Rh, Ir and NiAl, derived from measurements (three are those of functionals that match molecular beams, one of them RPBE), the mean absolute error was 0.41 eV (46% of the mean size) in rev-vdW-DF2, 0.50 (55%) in r²SCAN+rVV10, 0.35 (39%) in optB88-vdW and 0.16 (18%) in RPBE. On average rev-vdW-DF2 put the 7 from the gas 0.56 eV (77%) too low, the 5 splittings on the surface 0.29 eV (31%) too low and the 3 recombinations 0.28 eV (22%) too high. In rev-vdW-DF2, 29 differences between them of over 0.2 eV (0.87 on average) were 58% off, and 86% had the right sign. So rev-vdW-DF2 missed our pass mark (0.2 eV and 25%, with differences under 50% off and 85% right in sign). RPBE met it. Trends between faces are barely tested. No measured case had a halogen, a precursor or a large ligand, or was on Mo or a silicide.", "A random 162 steps were searched again on PET-MAD alone, about three times as hard and from another seed. In rev-vdW-DF2 its top was over 0.1 eV lower (about 14% of a typical barrier) in 24, and that much higher in 11. Only 10 of the lower ones were converged saddles that lead to the products, and those were at most 0.5 eV lower.", "As a test of the program alone, VASP made r²SCAN+rVV10 single points on the same structures for 1099 steps of smaller fragments without spin. Its barriers differed from our DFT code's by a mean 0.004 eV (0.6% of their mean size), and by at most 0.03."], "outcome": "The top is a saddle that was converged on DFT's forces, with a negative curvature along its mode. DFT relaxations from its two sides gave the structures before and after it. Those could stop at 0.05 eV/Å, so either may be a shelf and no true minimum.", "top_above_the_reactants_eV": {"rev-vdW-DF2": 0.53, "r²SCAN+rVV10": 0.56, "optB88-vdW": 0.6, "RPBE": 0.68, "range": "0.15 eV, 25% of their mean size (0.07 eV without RPBE)"}, "reaction_energy_eV": {"rev-vdW-DF2": 0.22, "r²SCAN+rVV10": 0.22, "optB88-vdW": 0.3, "RPBE": 0.42, "range": "0.20 eV, 69% of their mean size (0.08 eV without RPBE)", "signs": "agree"}, "rates": {"about": "By transition-state theory, at kT/h over the highest in free energy of the top and the two sides, with no tunnelling, diffusion or count of equivalent paths. Where two fragments meet, a constant is per site, and is to be multiplied by both coverages. The adsorbate's atoms vibrate harmonically on a rigid slab, with imaginary modes and those under 50 cm⁻¹ raised to that, which understates the entropy of what is loosely bound.", "°C": [200, 300, 400], "forward": {"rev-vdW-DF2_zero_point_change_to_the_top_eV": -0.12, "rev-vdW-DF2_prefactor_over_the_top_at_300_°C_per_s": "2.5e+12", "log10_rate_constant_per_s": {"rev-vdW-DF2": [8.0, 8.8, 9.4], "r²SCAN+rVV10": [7.7, 8.5, 9.1], "optB88-vdW": [7.3, 8.2, 8.9], "RPBE": [6.5, 7.6, 8.3], "range": [1.5, 1.2, 1.1], "range_without_RPBE": [0.7, 0.6, 0.5]}}, "backward": {"rev-vdW-DF2_zero_point_change_to_the_top_eV": -0.04, "rev-vdW-DF2_prefactor_over_the_top_at_300_°C_per_s": "8.7e+12", "log10_rate_constant_per_s": {"rev-vdW-DF2": [10.0, 10.6, 11.0], "r²SCAN+rVV10": [9.6, 10.3, 10.7], "optB88-vdW": [10.1, 10.6, 11.0], "RPBE": [10.5, 11.0, 11.3], "range": [0.9, 0.7, 0.6], "range_without_RPBE": [0.5, 0.3, 0.3]}}}, "in_rev-vdW-DF2": {"apart": {"CH3CH*": "C to 1 Mo and 1 Si", "CH2CH*": "C to 1 Mo and 1 Si; C to 1 Mo", "H*": "H to 3 Mo"}, "along_the_path": {"before": {"eV_against_the_top_on_the_structures_mesh": -0.37, "parting_C3–H4_Å": 1.19, "bonded": "C to 1 Mo and 1 Si; C to 1 Mo; H to 1 Mo"}, "top": {"eV_against_the_top_on_the_structures_mesh": 0.0, "parting_C3–H4_Å": 1.75, "bonded": "C to 1 Mo and 1 Si; C to 1 Mo; H to 1 Mo"}, "after": {"eV_against_the_top_on_the_structures_mesh": -0.05, "parting_C3–H4_Å": 2.18, "bonded": "C to 1 Mo and 1 Si; C to 1 Mo; H to 1 Mo and 1 Si"}}, "at_the_top": {"bonds_to_the_slab_Å": {"C1–Si(s)": [1.85], "C1–Mo(s)": [2.36], "C3–Mo(s)": [2.41], "H4–Mo(s)": [1.78]}, "own_bonds_Å": {"C1–H2": 1.09, "C1–C3": 1.41, "C3–H5": 1.09, "C3–H6": 1.1}, "bader_charge_e": -1.11, "bader_charges_e": {"C1": -0.88, "H2": 0.04, "C3": -0.13, "H4": -0.22, "H5": 0.04, "H6": 0.04}, "work_function_eV": {"clean": 4.7, "with_it": 4.5}, "d_band_centre_of_the_bonded_atoms_when_clean_eV": -0.28, "largest_move_of_a_slab_atom_Å": 0.24, "wavenumbers_cm-1": "622i 148 246 293 397 451 549 746 854 962 1016 1195 1263 1429 1627 3006 3018 3091", "structure_Å": "C1 0.00 0.00 1.33; H2 0.78 0.75 1.50; C3 0.15 -1.24 1.99; H4 1.25 -2.25 1.08; H5 -0.72 -1.87 2.19; H6 0.95 -1.32 2.73; Mo(s) 0.48 -1.57 -0.37; Si(s) -1.30 0.44 0.09"}}, "run_times": ["a search for a fragment's poses with the learned potential PET-MAD (78 atoms): 171 s on 16 vCPUs (AMD EPYC).", "a search for a step's saddles with the learned potential PET-MAD (78 atoms): 1,108 s on 16 vCPUs (Intel Xeon).", "rev-vdW-DF2 search for a saddle and its ends in our DFT code, with the learned potential PET-MAD choosing the steps, 2 runs (78 atoms): 334 to 532 s each on 16 vCPUs (AMD EPYC, Intel Xeon).", "rev-vdW-DF2 relaxation of a slab in our DFT code (72 atoms): 31 s on 16 vCPUs (AMD EPYC).", "rev-vdW-DF2 single point on a slab in our DFT code, with a search for lower electronic states, 3 runs (72 to 78 atoms): 19 to 694 s each on 16 vCPUs (AMD EPYC, Intel Xeon).", "r²SCAN+rVV10 single point on a slab in our DFT code, with a search for lower electronic states, 2 runs (72 to 78 atoms): 95 to 278 s each on 16 vCPUs (AMD EPYC, Intel Xeon).", "optB88-vdW single point on a slab in our DFT code, with a search for lower electronic states, 2 runs (72 to 78 atoms): 30 to 89 s each on 16 vCPUs (AMD EPYC, Intel Xeon).", "RPBE single point on a slab in our DFT code, with a search for lower electronic states, 2 runs (72 to 78 atoms): 39 to 58 s each on 16 vCPUs (AMD EPYC, Intel Xeon).", "searches for saddles and their ends with a learned potential, and not DFT (78 atoms): 5 s on one shared H100.", "rev-vdW-DF2 force constants of an adsorbate by finite differences in our DFT code (78 atoms): 761 s on 16 vCPUs (AMD EPYC)."]}